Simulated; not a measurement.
{"formula": "CaCdMnF6", "space_group": "P4_2nm", "property": "refractive index and optical absorption", "method": {"name": "r²SCAN+U by independent particles, moved to HSE06's gap, without excitons, local fields, phonons or spin–orbit coupling", "program": "dft", "known_error": "We have no test on magnets, and in our tests on 54 other crystals with direct gaps over 1.2 eV, it missed the refractive index measured below the gap by 3% on average."}, "notes": ["In a magnet one shift for all transitions is crude, and those within an ion's own shell, which colour many such crystals, are missing.", "The onsets share the error of HSE06's gap. We have no test on such salts of divalent manganese, and in our tests on ten ionic halides without moments, to which it gave 4 to 6 eV, HSE06 was 1.1 to 2.6 eV narrower than the measured band gap.", "The remaining notes are on the crystal's structure and ground state.", "In our tests on five chlorides and bromides, the gap in r²SCAN with a U was up to 1.5 eV too narrow. We have tested no fluoride, whose gap may be several eV too narrow.", "r²SCAN+U can choose the wrong magnetic order, or give one to a crystal that really has none."], "caution": "The crystal's structure or ground state is in some doubt; see the notes after the results.", "values": {"refractive_index_at_long_wavelengths": 1.48, "electronic_permittivity": 2.19, "refractive_index_at_589_nm": 1.49, "refractive_index_at_589_nm_by_polarisation": {"across c": 1.48, "along c": 1.51}, "birefringence_at_long_wavelengths": 0.025, "birefringence_at_589_nm": 0.025, "abbe_number": 68, "onset_of_direct_absorption_at_1_per_μm_eV": 5.1, "onset_above_band_gap_eV": 1.05, "onset_of_direct_absorption_at_10_per_μm_eV": 7.76, "direct_absorption_at_589_nm_per_μm": 0, "efficiency_of_an_ideal_solar_cell_0.5_μm_thick_by_direct_absorption_percent": 0.0}, "structure": {"cell": {"a": 5.056, "c": 10.37}, "sites": [["Ca", "2a", 0, 0, 0], ["Cd", "2a", 0, 0, 0.3321], ["Mn", "2a", 0, 0, 0.6662], ["F", "4c", 0.188, 0.188, 0.506], ["F", "4c", 0.1906, 0.1906, 0.8254], ["F", "4c", 0.204, 0.204, 0.167]], "relaxed_in": "r²SCAN+U (U = 1.7 eV on Mn)", "starting_structure": "a calculated one from the Alexandria database"}, "ground_state": {"method": "r²SCAN+U", "program": "dft", "energy_above_hull_meV_per_atom": 47, "magnetic_order": "ferromagnetic", "kind_of_order_is_decided_in_this_method": false}, "notes_on_the_results": {"notes": ["Every transition is moved up by 1.17 eV, which makes the least direct gap 4.20 eV, as in HSE06. The band gap in HSE06 is 4.05 eV, and without phonons nothing is absorbed between the two.", "The transition across r²SCAN+U's least direct gap, at Γ, is forbidden or nearly so: its Kane energy 2|p|²/m is under 0.01 eV. No transition at that point up to 3.0 eV higher has a mean Kane energy of 1 eV.", "Direct absorption that is under 1 per μm, but can still matter in a thick piece, begins at the least direct gap of 4.20 eV.", "Some polarisation reaches 1 per μm at 5.04 eV, and at 5.24 eV all of them do, a spread of 0.20 eV. By axis, it is first reached at 5.04 eV across c and 5.24 eV along c.", "Up to 11 eV, the mean ε₂, smoothed by 0.1 eV, has peaks of 0.21 at 6.1 eV and 1.8 at 10.4 eV.", "The remaining notes are on the crystal's structure and ground state.", "The magnetic order is undecided, since the lowest states are too close to rank with confidence.", "The gap depends on the order: in r²SCAN+U and on the same k-points, another state, with opposed spins and no net moment, has a gap that is 0.20 eV wider."]}, "run_times": {"this_property": ["HSE06 single point with band energies (18 atoms, 32 k-points, bands at 1 k-point, spin-polarised): 69 s on 16 vCPUs (Intel Xeon).", "r²SCAN+U single point with independent-particle optics (18 atoms, 144 k-points, 169 bands, k·p interpolation between the k-points, spin-polarised): 4.3 min on 4 vCPUs (Intel Xeon).", "r²SCAN+U single point with independent-particle optics (18 atoms, 144 k-points, 1 k-point for the optics, 50 empty bands, spin-polarised): 2.9 min on 4 vCPUs (Intel Xeon).", "Together these used 48 vCPU-minutes."]}}